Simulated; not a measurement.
{"formula": "Sr2VS4", "space_group": "P2_1/m", "property": "magnetic ground state among collinear orders", "method": {"name": "r²SCAN+rVV10", "program": "dft", "known_error": "On insulators without a U in our tests, it told rightly whether a magnet has a net moment or is an antiferromagnet in 124 of 135, missed measured ordered moments by 0.4 μB on average, and gave an order to 9 of 22 that really have none. Its competing phases and elements may have used one too. Put on one zero, their energies agreed within 0.13 meV per atom in nine of ten, but about one magnetic run in fifty ended in another state."}, "notes": ["The moments are spins alone, and a site's is that within a sphere whose radius is about 0.4 of its atom's shortest bond.", "Without a U, the gap in r²SCAN+rVV10 of a compound with moments on an open d shell can be several times too narrow."], "caution": "Some of these results are doubtful; see the notes after them.", "structure": {"cell": {"a": 6.691, "b": 6.59, "c": 8.238, "beta": 108.25}, "sites": [["Sr", "2e", 0.2157, 0.25, 0.0496], ["Sr", "2e", 0.2687, 0.25, 0.5687], ["V", "2e", 0.7677, 0.25, 0.1981], ["S", "2e", 0.5789, 0.25, 0.3739], ["S", "2e", 0.6027, 0.25, 0.923], ["S", "4f", 0.0037, 0.0013, 0.7387]], "relaxed_in": "r²SCAN+rVV10", "starting_structure": "a calculated one from the Alexandria database"}, "values": {"magnetic_order": "antiferromagnetic", "kind_of_order_is_decided_in_this_method": true, "net_moment_μB_per_formula_unit": 0.0, "site_moments_μB": {"V": [0.84, -0.84]}, "list_of_orders": [{"order": "the ground state's order (spins opposed in half of the V–V pairs at 5.16 Å, half at 6.01 Å and none at 6.71 Å)", "energy_meV_per_magnetic_atom": -2.3}, {"order": "parallel spins", "energy_meV_per_magnetic_atom": 0}, {"order": "spins opposed in none of the V–V pairs at 5.16 Å, all at 6.01 Å and none at 6.71 Å", "energy_meV_per_magnetic_atom": 0.1}, {"order": "spins opposed in half of the V–V pairs at 5.16 Å, half at 6.01 Å and all at 6.71 Å", "energy_meV_per_magnetic_atom": 0.7}, {"order": "spins opposed in all of the V–V pairs at 5.16 Å, all at 6.01 Å and none at 6.71 Å", "energy_meV_per_magnetic_atom": 2.3}]}, "ground_state": {"method": "r²SCAN+rVV10", "program": "dft", "energy_above_hull_meV_per_atom": 51}, "notes_on_the_results": {"notes": ["By their coarse meshes of k-points, the list's energies can be several meV off.", "Spins are opposed in half of the V–V pairs at 5.20 Å and in half at 5.97 Å. The spins form alternating (011) layers, 5.0 Å apart.", "This is the lowest state found from 12 collinear starts. The list's distances and energies, per V, are from rougher runs with fewer k-points, on the structure relaxed from parallel spins. With the two compared states relaxed and with the full k-points, this state lies 6.7 meV per V below parallel spins. The list leaves out further states, from +1.6 up.", "In its magnetic order, a distortion strains the crystal by up to 0.5% and shifts atoms by up to 0.04 Å, which is averaged out in the structure that is given."]}}